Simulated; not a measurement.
{"material": "amorphous Zn₆₅Ga₂₃Al₁₂ oxide", "family": "amorphous oxide semiconductors", "design": {"base": "Zn", "second": "Al", "second_percent": 12, "third": "Ga", "third_percent": 23, "fourth": null, "fourth_percent": 0}, "nominal_atomic_percent": {"Al": 5.52, "Ga": 10.57, "O": 54.02, "Zn": 29.89}, "method": "One cell of this glass, which learned potentials quenched from the melt and DFT then relaxed. One cell's values scatter about the glass's. Springs kept the hot anions from pairing. So fast a quench leaves more disorder than a real glass has, and the composition may really crystallise or unmix. VASP then calculated the cells in r²SCAN+rVV10 at one k-point, without spin. A cell counts as relaxed if no force is over 0.15 eV/Å. A learned potential proposes how the ions follow a strain or a field, and directions in which it slides are pinned. That can leave one cell's modulus a fifth too high. The moduli are Voigt's averages, an upper bound. Neighbours are counted within 1.32 times the cation's usual distance to its three nearest anions, and their means are over the cations. The mean bond length averages each kind of bond's median. The formation energy is from the elements' crystals and molecules, whose runs had their own cutoff and k-meshes, with no correction. The electrons' responses are plain r²SCAN's. ε∞ is from our DFT code, by perturbation theory on a 3×3×3 mesh, with the cells as VASP had relaxed them. The ions' part of κ is VASP's, with Born charges from a finite field at one k-point. The spectrum is VASP's, of independent electrons on a 3×3×3 mesh, with the empty bands raised by HSE06's shift. Tauc's line is fitted where α is 30,000 to 200,000 per cm, and no gap is given where it ends well below the cells' lowest transitions. The index is at 633 nm, from our DFT code's ε∞, with that spectrum's dispersion.", "check_against_measurements": {"summary": "Against measurements on dense films and bulk glasses of oxides and oxynitrides, this method's mean error, and its root-mean-square error in a change, were: density 1% low and 5% (45 cases); Young's modulus 18% low and 21% (29 cases); index 1% high and 3% (34 cases); dielectric constant κ 3% low and 37% (76 cases); Tauc gap 13% low and 23% (31 cases, and 1 with no value). Over amorphous materials of all sorts, they were 1% high and 2% for 50 bond lengths, and 1% high and 13% for 53 coordination numbers. No formation energy or thermal conductivity was compared. Those cases had ε∞ from VASP's finite field at one k-point, so the index and κ with our DFT code's ε∞ haven't been compared with measurements.", "properties": {"density": {"bar": "met", "least_change_taken_as_resolved": "12%"}, "Young's modulus": {"bar": "missed, with an error in a change of 21% (23% among films), against a bar of 11% and 64% for predicting no change", "least_change_taken_as_resolved": "26%"}, "refractive index": {"bar": "missed, with an error in a change of 4.1% among films, against a bar of 3.5% and 19% for predicting no change", "least_change_taken_as_resolved": "7%"}, "dielectric constant κ": {"bar": "missed, with an error in a change of 37% (45% among films), against a bar of 15% and 90% for predicting no change", "least_change_taken_as_resolved": "57%"}, "mean bond length": {"bar": "missed, with an error in a change of 2.7% among films, against a bar of 2% and 22% for predicting no change", "least_change_taken_as_resolved": "4%"}, "mean coordination number": {"bar": "missed, with an error in a change of 13% (15% among films), against a bar of 10% and 69% for predicting no change", "least_change_taken_as_resolved": "17%"}}}, "atoms_in_the_cell": {"Al": 6, "Ga": 10, "O": 54, "Zn": 30}, "density_g_per_cm3": 4.984, "youngs_modulus_gpa": 94.267, "mean_coordination": 4.217, "mean_bond_length_angstrom": 1.932, "formation_energy_ev_per_atom": -1.898, "static_dielectric_constant": 11.048, "refractive_index": 1.945, "bulk_modulus_gpa": 100.238, "shear_modulus_gpa": 35.089, "electronic_dielectric_constant": 3.64, "hse06_gap_between_levels_at_gamma_ev": 3.066, "failures": [], "structure_from_the_learned_potential": {"cubic_cell_side_angstrom": 10.73, "positions_angstrom": {"Al": [[3.988, 0.562, 7.174], [5.33, 6.96, 4.04], [4.211, 8.096, 1.726], [4.794, 5.53, 8.229], [8.555, 8.786, 0.716], [1.016, 0.897, 0.794]], "Ga": [[10.709, 6.658, 9.369], [10.301, 1.789, 3.421], [5.923, 2.452, 0.337], [0.624, 4.565, 4.698], [5.276, 9.844, 4.606], [1.176, 5.416, 1.563], [9.579, 4.182, 7.227], [7.6, 7.175, 5.478], [8.968, 3.88, 1.482], [7.082, 1.01, 6.069]], "O": [[9.709, 4.802, 5.478], [6.224, 6.131, 8.978], [1.325, 8.047, 5.674], [2.523, 8.144, 2.285], [3.909, 6.993, 7.752], [6.027, 4.248, 0.747], [1.165, 6.624, 0.137], [4.095, 9.938, 6.002], [7.027, 2.65, 5.058], [9.402, 7.901, 9.61], [0.95, 2.938, 3.961], [7.817, 3.887, 7.622], [3.711, 6.535, 4.686], [3.327, 10.079, 8.362], [9.858, 0.523, 4.679], [2.769, 1.82, 7.289], [9.966, 8.161, 1.591], [8.341, 5.461, 2.21], [8.707, 7.087, 6.93], [8.684, 10.255, 10.33], [4.906, 0.548, 3.455], [6.397, 8.905, 8.483], [6.751, 5.805, 4.518], [7.991, 9.856, 2.096], [4.321, 3.479, 3.561], [0.363, 10.425, 7.758], [3.88, 7.697, 10.655], [4.138, 2.083, 0.501], [8.746, 2.823, 10.669], [3.358, 4.699, 9.102], [1.309, 7.391, 8.29], [1.985, 4.793, 5.968], [5.163, 8.6, 3.242], [8.953, 3.03, 3.11], [5.938, 7.948, 5.546], [1.269, 2.095, 10.169], [7.05, 10.345, 4.939], [1.26, 10.039, 10.698], [6.488, 1.5, 9.628], [10.678, 4.257, 0.954], [8.995, 7.935, 4.427], [10.468, 2.564, 7.564], [4.574, 9.791, 0.969], [2.068, 1.137, 2.147], [2.656, 4.347, 1.477], [10.262, 1.06, 1.708], [6.74, 1.609, 1.783], [10.336, 4.989, 8.738], [4.697, 4.459, 6.816], [5.494, 1.425, 6.937], [0.718, 5.941, 3.339], [8.22, 0.791, 7.495], [5.047, 6.467, 2.237], [7.133, 7.763, 0.481]], "Zn": [[4.536, 4.625, 1.914], [2.73, 6.628, 9.552], [10.526, 3.409, 9.906], [1.821, 9.155, 7.409], [6.792, 6.004, 1.147], [7.191, 10.553, 8.981], [10.256, 7.676, 5.995], [8.014, 4.3, 4.26], [4.973, 8.538, 7.183], [7.933, 2.469, 8.869], [2.413, 6.624, 6.58], [2.573, 2.823, 2.891], [3.911, 4.65, 5.0], [2.852, 3.678, 7.382], [1.223, 1.396, 8.315], [6.175, 10.358, 2.026], [9.526, 6.833, 2.879], [7.759, 7.312, 8.595], [8.683, 9.868, 3.9], [5.658, 7.831, 9.957], [3.834, 0.649, 1.824], [2.113, 7.469, 3.973], [8.463, 0.979, 0.984], [2.913, 3.313, 10.48], [1.037, 8.466, 1.144], [9.961, 0.887, 6.569], [10.282, 9.729, 9.348], [5.907, 2.21, 3.517], [6.217, 3.37, 6.699], [3.307, 9.689, 10.199]]}}, "structure_relaxed_by_dft": {"cubic_cell_side_angstrom": 10.708, "positions_angstrom": {"Al": [[3.974, 0.556, 7.151], [5.323, 6.946, 4.024], [4.206, 8.082, 1.719], [4.776, 5.506, 8.226], [8.546, 8.76, 0.688], [1.018, 0.894, 0.79]], "Ga": [[10.674, 6.653, 9.363], [10.291, 1.782, 3.403], [5.904, 2.439, 0.319], [0.616, 4.563, 4.683], [5.267, 9.818, 4.605], [1.174, 5.404, 1.565], [9.551, 4.192, 7.207], [7.591, 7.155, 5.476], [8.933, 3.868, 1.469], [7.091, 1.009, 6.031]], "O": [[9.673, 4.808, 5.454], [6.201, 6.104, 8.99], [1.333, 8.05, 5.674], [2.524, 8.154, 2.285], [3.899, 6.973, 7.747], [6.021, 4.231, 0.751], [1.161, 6.615, 0.142], [4.056, 9.905, 5.984], [7.018, 2.656, 5.044], [9.361, 7.897, 9.621], [0.958, 2.928, 3.963], [7.79, 3.888, 7.604], [3.704, 6.527, 4.674], [3.336, 10.063, 8.353], [9.85, 0.513, 4.663], [2.761, 1.814, 7.272], [9.945, 8.145, 1.588], [8.317, 5.458, 2.19], [8.697, 7.053, 6.941], [8.656, 10.247, 10.294], [4.9, 0.55, 3.454], [6.386, 8.88, 8.453], [6.73, 5.793, 4.499], [7.988, 9.824, 2.079], [4.32, 3.467, 3.566], [0.357, 10.403, 7.734], [3.86, 7.686, 10.637], [4.116, 2.057, 0.497], [8.727, 2.804, 10.63], [3.338, 4.686, 9.092], [1.289, 7.39, 8.269], [1.974, 4.787, 5.962], [5.169, 8.585, 3.223], [8.931, 3.018, 3.104], [5.924, 7.935, 5.533], [1.268, 2.088, 10.151], [7.055, 10.306, 4.915], [1.263, 10.023, 10.661], [6.438, 1.522, 9.552], [10.658, 4.233, 0.962], [8.994, 7.91, 4.436], [10.454, 2.568, 7.542], [4.585, 9.771, 0.963], [2.053, 1.117, 2.16], [2.655, 4.333, 1.491], [10.241, 1.042, 1.695], [6.727, 1.6, 1.769], [10.318, 4.983, 8.723], [4.678, 4.443, 6.809], [5.482, 1.4, 6.886], [0.72, 5.943, 3.339], [8.216, 0.805, 7.476], [5.031, 6.459, 2.224], [7.105, 7.76, 0.475]], "Zn": [[4.53, 4.619, 1.921], [2.709, 6.625, 9.533], [10.51, 3.405, 9.884], [1.831, 9.146, 7.391], [6.768, 5.995, 1.122], [7.151, 10.54, 8.95], [10.242, 7.663, 6.01], [7.993, 4.291, 4.252], [4.957, 8.517, 7.167], [7.955, 2.445, 8.834], [2.412, 6.612, 6.562], [2.582, 2.802, 2.899], [3.899, 4.643, 4.995], [2.818, 3.671, 7.372], [1.221, 1.385, 8.309], [6.177, 10.318, 2.037], [9.508, 6.815, 2.879], [7.736, 7.264, 8.602], [8.69, 9.832, 3.874], [5.629, 7.841, 9.933], [3.821, 0.633, 1.838], [2.114, 7.493, 3.974], [8.445, 0.97, 0.987], [2.905, 3.309, 10.47], [1.036, 8.461, 1.146], [9.956, 0.894, 6.541], [10.249, 9.717, 9.317], [5.911, 2.207, 3.502], [6.19, 3.34, 6.703], [3.297, 9.68, 10.187]]}}, "run_times": ["r²SCAN response to a field in our DFT code, 4 runs (98 to 100 atoms): 27 to 31 s each on one H100."]}